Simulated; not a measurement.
{"formula": "Ti2SnO6", "space_group": "P-31m", "property": "electronic permittivity and Born charges", "method": {"name": "HSE06 perturbation theory, with the ions held, on the structure from r²SCAN", "program": "dft", "known_error": "In our tests of HSE06 on 19 crystals without moments, the electronic permittivity was typically 2% from the measured one, and at worst 35% too low."}, "notes": ["The indices and the reflectance, at normal incidence, hold well below the gap and above the vibrations, and the polarisability is by Clausius and Mossotti's relation. A single permittivity is a mean over directions, and the single index and the reflectance follow from the mean electronic permittivity. The principal indices are listed lowest first, and the birefringence is their spread.", "Tensors have x along a and y in the plane of a and b, and a Born tensor is that of the atom at its site's listed position, with a row for each direction of the field.", "The values leave out spin–orbit coupling.", "The remaining notes are on the crystal's structure and ground state.", "The gap in r²SCAN is typically 20 to 30% too narrow, by our tests."], "caution": "Some of these results are doubtful; see the notes after them.", "values": {"electronic_permittivity": 5.12, "refractive_index": 2.26, "principal_refractive_indices": [2.109, 2.336, 2.336], "birefringence": 0.227, "reflectance_below_the_gap": 0.15, "electronic_polarisability_Å3_per_formula_unit": 13.4, "electronic_permittivity_tensor": [[5.46, 0, 0], [0, 5.46, 0], [0, 0, 4.45]], "born_charges_e": [{"site": "Ti", "mean": 5.53, "tensor": [[6.37, 0, 0], [0, 6.37, 0], [0, 0, 3.84]]}, {"site": "Sn", "mean": 5.19, "tensor": [[4.89, 0, 0], [0, 4.89, 0], [0, 0, 5.8]]}, {"site": "O", "mean": -2.71, "tensor": [[-2.41, 0, 1.06], [0, -3.47, 0], [1.05, 0, -2.25]]}]}, "structure": {"cell": {"a": 5.012, "c": 4.449}, "sites": [["Ti", "2c", "1/3", "2/3", 0], ["Sn", "1b", 0, 0, 0.5], ["O", "6k", 0.3435, 0, 0.2356]], "relaxed_in": "r²SCAN", "starting_structure": "a calculated one from the Alexandria database"}, "ground_state": {"method": "r²SCAN", "program": "dft", "energy_above_hull_meV_per_atom": 45, "magnetic_order": "none"}, "notes_on_the_results": {"notes": ["The structure's stability wasn't tested in HSE06. In r²SCAN a vibration at Γ is imaginary, at 28i cm⁻¹."]}, "run_times": {"this_property": ["HSE06 single point (9 atoms, 4×4×4 k-mesh): 10 s on 16 vCPUs (AMD EPYC).", "HSE06 DFPT permittivity and Born charges with their ground state (9 atoms, 4×4×4 k-mesh, 4×4×4 k-mesh for the field's response in a reduced basis, 8×8×8 k-mesh for the sum of the electric susceptibility, 3×3×3 k-mesh for the exact exchange in that response): 6.5 min on 16 vCPUs (AMD EPYC).", "Together these used 1.8 vCPU-hours."]}}